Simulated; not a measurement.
{"formula": "RhGeTe", "space_group": "Pbca", "property": "self-trapping of a carrier as a small polaron", "of": {"carrier": "hole"}, "method": {"name": "r²SCAN supercell at one k-point, searched from several distortions in PBEsol, with the carrier's self-interaction avoided by taking its energy from an orbital of the distorted, neutral cell and its forces from a run with a twentieth of it", "program": "VASP 6.6.1, with our DFT code for the permittivities", "known_error": "In 34 cases in oxides and halides, of which only three were free holes, it agreed with measurement on whether a carrier traps itself."}, "notes": ["A starting distortion around a single atom was calculated for Rh, Te and Ge. Much of the valence-band top lies on Rh.", "The values leave out spin–orbit coupling."], "caution": "The crystal's structure or ground state is in some doubt; see the notes after the results.", "structure": {"cell": {"a": 6.39, "b": 6.423, "c": 11.611}, "sites": [["Rh", "8c", 0.0035, 0.1126, 0.1105], ["Ge", "8c", 0.1549, 0.7322, 0.5699], ["Te", "8c", 0.1161, 0.5022, 0.8261]], "relaxed_in": "r²SCAN", "starting_structure": "a calculated one from the Materials Project"}, "values": {"trapping_energy_eV": 0.0}, "ground_state": {"method": "r²SCAN", "program": "our DFT code", "energy_above_hull_meV_per_atom": 0, "magnetic_order": "none"}, "notes_on_the_results": {"notes": ["The supercell has 96 atoms, and its images lie 12.8 Å apart. In that cell, at one mean-value k-point, away from Γ, VASP relaxed six starting distortions with PBEsol, in which none bound the hole, and then the likeliest of them with r²SCAN. In r²SCAN, at that k-point, the undistorted cell's highest filled orbital is 39% on Rh, 35% on Te and 26% on Ge, counting only what lies within spheres about the atoms.", "No self-trapped hole was found. From the likeliest starting structure it spread too far to count as localised in both functionals, even when the forces that it exerts on the atoms were artificially increased. So the trapping energy is given as 0. A large polaron, wider than the cell, isn't ruled out.", "The remaining notes are on the crystal's structure and ground state.", "The ground state's band edges weren't searched for again with spin–orbit coupling, so its gap with that may be too wide.", "In r²SCAN, a gap as narrow as this crystal's is often half the real one, or less."]}, "run_times": {"this_property": ["Our DFT code, r²SCAN single point (24 atoms, 18 k-points): 15 s on 4 vCPUs (Intel Xeon 6975P-C).", "Our DFT code, r²SCAN DFPT permittivity and Born charges with their ground state (24 atoms, 18 k-points): 9.4 min on 16 vCPUs (AMD EPYC).", "Our DFT code, r²SCAN DFPT Γ-point phonons with their ground state (24 atoms, 18 k-points): 90 min on 16 vCPUs (AMD EPYC)."]}}